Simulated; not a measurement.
{"step": "Ir(MeCp)(cod)* → Ir(cyclo[C(CH2)CHCHCHCH])(cod)* + H*", "covered_by": "O*, 12 in the cell, or 7.4 a nm²", "abbreviations": {"MeCp": "methylcyclopentadienyl, C6H7", "cod": "1,5-cyclooctadiene, C8H12"}, "face": "Ir(111)", "about": "Part of a network of reactions for the thermal atomic layer deposition of Ir on itself. The slab was cut from the crystal at rev-vdW-DF2's lattice (a = 3.859 Å), and is 11.1 Å thick, with its lowest 67% of atoms held. In rev-vdW-DF2's tests of this slab with Cl, CO and an adatom, a finer k-mesh than the energies' moved an energy of adsorption by up to 0.02 eV (1.0%), a wider cell (where the site was the same) by 0.05 eV (2.3%), and more held layers by 0.06 eV (2.9%), where the percentages are of those energies' mean size.", "method": "Plane-wave PAW DFT in our DFT code. rev-vdW-DF2 made the structures and vibrations, from starts that learned potentials proposed, and r²SCAN+rVV10, optB88-vdW and RPBE are single points on those structures. optB88-vdW is close kin to rev-vdW-DF2, so their agreement shows little. RPBE has no dispersion, so it binds large fragments too weakly, to the slab and to each other. A star marks what is adsorbed. Energies are electronic, with no zero-point energy unless they say so. PET-MAD ran with D3 dispersion. The slab is Ir150, with its lowest 100 atoms held, in a cell of 1.61 nm² by 32.5 Å, with a dipole correction. Its k-mesh is 2×2 shifted for structures and 3×3 shifted for energies, which are extrapolated from a Gaussian smearing of 0.2 eV. Each energy had a search for lower electronic states. rev-vdW-DF2's also tested for a magnet, and the other methods have spin only where it found one. In a bond or a structure the slab's atoms are marked (s) and the layer's (l), and z is from the slab's highest atom under the layer alone. Atoms count as bonded within 1.22 times the sum of their covalent radii plus 0.1 Å, and hollows of different stacking aren't told apart. Wavenumbers are with the slab held still, so by the reduced mass the stretch of a bond to one of its atoms is too low, by up to about half where that atom is much the lighter. The layer is held still too, so the stretch of a heavy atom's bond to one of its light atoms can be several times too low. The layer's copies are spectators, and whatever the equation names is added to them. Every structure has that same count, which stay whole on the slab but are arranged anew, and its energy is taken against the layer alone, as its own search arranged it, which needn't be the lowest way. What is added can squeeze the spectators into the rest of a small cell, which can cost more than on a wide face at this coverage. Only a metal atom that is added, bare or in a complex, may bond to spectators, and not if one of its ligands is their like. Any other bond to one counts as another species, and so as another step. Whether such a layer would form, or last at a process's temperature, isn't tested here. Each reactant and product is at its lowest found, in a cell of its own with the whole layer. But Ir(MeCp)(cod)* was sought by landing the free molecule, so a lower form may lie behind a barrier. A path may pass through such a form, and the values still count from the given one.", "the_layer_alone_in_rev-vdW-DF2": {"copies_by_their_bonds": {"O to 3 Ir": 12}}, "search": "The learned potential PET-MAD began 18 scans and 40 guesses with the bonds half made, tried tops in 64 further arrangements of the spectators, and refined the lowest. DFT tried 3 of its lowest paths, and a lower one may exist. Moves between sites, of the spectators too, are taken to be faster than the step.", "known_errors": ["Against 15 barriers of small molecules on Ru, Rh, Ir and NiAl, derived from measurements (three are those of functionals that match molecular beams, one of them RPBE), the mean absolute error was 0.41 eV (46% of the mean size) in rev-vdW-DF2, 0.50 (55%) in r²SCAN+rVV10, 0.35 (39%) in optB88-vdW and 0.16 (18%) in RPBE. On average rev-vdW-DF2 put the 7 from the gas 0.56 eV (77%) too low, the 5 splittings on the surface 0.29 eV (31%) too low and the 3 recombinations 0.28 eV (22%) too high. In rev-vdW-DF2, 29 differences between them of over 0.2 eV (0.87 on average) were 58% off, and 86% had the right sign. So rev-vdW-DF2 missed our pass mark (0.2 eV and 25%, with differences under 50% off and 85% right in sign). RPBE met it. Trends between faces are barely tested. No measured case had a halogen, a precursor or a large ligand, or was on Mo or a silicide.", "In all 26 whole reactions that were checked against tabulated enthalpies (of metal halides, carbonyls and RuO₄), all four methods put the way from the gaseous precursor to the film too far uphill, by a mean 1.6 to 1.9 eV a molecule (47% to 57% of the mean size). Their spread doesn't show this error, and how it's shared among the steps is unknown.", "That check is of clean faces. Among spectators only two values were checked, water's binding among O on Ru and CO's barrier to burning among O on Rh (with 0.44 of a layer, against the measured 0.5), and the mean absolute error was 0.18 eV (20% of the mean size) in rev-vdW-DF2, 0.33 (37%) in r²SCAN+rVV10, 0.18 (21%) in optB88-vdW and 0.27 (30%) in RPBE. These are too few for a pass.", "A lower arrangement may exist. A fragment that is no step's reactant has seldom had such a start.", "Of 161 random states and tops on covered faces, a search twice as long from another seed found one lower by over 0.1 eV for 29 (18%), by 1.12 eV at most, and only a higher one for 25. It found one for 1 of the 2 that had none.", "In 14 random cases with no spin in the narrower cells, VASP's r²SCAN+rVV10 gave the saddles' heights over their two ends within 0.008 eV of this program's on average (1.0% of their mean size), and 0.04 eV at worst."], "outcome": "The top is a saddle that was converged on DFT's forces, with a negative curvature along its mode. DFT relaxations from its two sides gave the structures before and after it. Those could stop at 0.05 eV/Å, so either may be a shelf and no true minimum.", "top_above_the_reactants_eV": {"covered": {"rev-vdW-DF2": 1.03, "r²SCAN+rVV10": 0.86, "optB88-vdW": 1.25, "RPBE": 1.65, "range": "0.79 eV, 66% of their mean size (0.39 eV without RPBE)"}, "clean": {"rev-vdW-DF2": 0.61, "r²SCAN+rVV10": 0.57, "optB88-vdW": 0.7, "RPBE": 0.61}}, "top_above_the_free_molecule_eV": {"covered": {"rev-vdW-DF2": -0.24, "r²SCAN+rVV10": -0.65, "optB88-vdW": -0.27, "RPBE": 1.85, "range": "2.50 eV, 332% of their mean size (0.41 eV without RPBE)", "signs": "differ, but only by RPBE's"}, "clean": {"rev-vdW-DF2": -0.69, "r²SCAN+rVV10": -1.07, "optB88-vdW": -0.67, "RPBE": 1.05}}, "rise_of_the_top_from_the_clean_face_eV": {"rev-vdW-DF2": 0.45, "r²SCAN+rVV10": 0.43, "optB88-vdW": 0.4, "RPBE": 0.79, "range": "0.39 eV, 75% of their mean size (0.05 eV without RPBE)", "signs": "agree"}, "rates": {"about": "By transition-state theory, at kT/h over the highest in free energy of the top and the two sides, with no tunnelling, diffusion or count of equivalent paths. Where two fragments meet, a constant is per site, and is to be multiplied by both coverages. The adsorbate's atoms vibrate harmonically on a rigid slab, with imaginary modes and those under 50 cm⁻¹ raised to that, which understates the entropy of what is loosely bound. They leave out the layer's own vibrations and the entropy of its arrangements. The products apart have no energy here, so no rise to them is counted.", "°C": [200, 300, 400], "forward": {"rev-vdW-DF2_zero_point_change_to_the_top_eV": -0.14, "rev-vdW-DF2_prefactor_over_the_top_at_300_°C_per_s": "4.6e+11", "log10_rate_constant_per_s": {"rev-vdW-DF2": [2.2, 3.9, 5.0], "r²SCAN+rVV10": [4.1, 5.4, 6.3], "optB88-vdW": [-0.1, 1.9, 3.4], "RPBE": [-4.5, -1.6, 0.4], "range": [8.6, 7.0, 5.9], "range_without_RPBE": [4.2, 3.5, 2.9]}}, "from_the_gas": {"about": "Of an ideal gas that is trapped at every collision, and then either leaves or takes this step, on 15 sites a nm². It assumes a free way to where the path begins, which may be a ready hole in the layer, so the real chance may be orders of magnitude lower.", "collisions_per_site_and_s_at_10_Pa": [4100.0, 3800.0, 3500.0], "log10_chance_per_collision_if_the_way_in_is_free": {"rev-vdW-DF2": [-2.6, -3.1, -3.4], "r²SCAN+rVV10": [0.0, -0.1, -0.5], "optB88-vdW": [-2.2, -2.8, -3.2], "RPBE": [-24.8, -21.4, -19.0], "range": [24.8, 21.3, 18.5], "range_without_RPBE": [2.6, 3.0, 2.9]}}}, "in_rev-vdW-DF2": {"apart": {"Ir(MeCp)(cod)*": "no bond to the slab"}, "along_the_path": {"before": {"eV_against_the_top_on_the_structures_mesh": -0.64, "parting_C2–H5_Å": 1.11, "bonded": "C to 1 Ir"}, "top": {"eV_against_the_top_on_the_structures_mesh": 0.0, "parting_C2–H5_Å": 1.53, "bonded": "C to 1 Ir (×2); H to 1 Ir"}, "after": {"eV_against_the_top_on_the_structures_mesh": -0.88, "parting_C2–H5_Å": 3.01, "bonded": "C to 1 Ir (×2); H to 1 Ir"}}, "at_the_top": {"bonds_to_the_slab_Å": {"C2–Ir(s)": [2.32], "H5–Ir(s)": [1.66], "C7–Ir(s)": [2.16]}, "own_bonds_Å": {"Ir1–C6": 2.27, "C2–C6": 1.47, "Ir1–C7": 2.29, "C6–C7": 1.49, "C7–H8": 1.15, "Ir1–C9": 2.19, "C7–C9": 1.49, "Ir1–C11": 2.31, "C9–C11": 1.42, "Ir1–C13": 2.35, "C6–C13": 1.42, "C11–C13": 1.43, "Ir1–C15": 2.13, "Ir1–C17": 2.15, "C15–C17": 1.43, "C17–C19": 1.52, "C19–C22": 1.54, "Ir1–C25": 2.14, "C22–C25": 1.51, "Ir1–C27": 2.13, "C25–C27": 1.43, "C27–C29": 1.52, "C15–C32": 1.52, "C29–C32": 1.54}, "bader_charge_e": 0.51, "bader_charges_e": {"Ir1": 0.54, "C2": -0.11, "C6": -0.08, "C7": -0.18, "C9": -0.1, "C11": -0.04, "C13": -0.06, "C15": -0.09, "C17": -0.09, "C19": 0.05, "C22": 0.06, "C25": -0.07, "C27": -0.09, "C29": 0.05, "C32": 0.05}, "work_function_eV": {"the_layer_alone": 6.26, "with_it": 4.49}, "wavenumbers_cm-1": "878i 28 32 43 57 72 83 126 149 168 174 200 245 252 273 300 314 328 379 393 395 404 483 489 501 519 574 591 600 665 682 690 717 736 777 800 807 814 825 826 856 868 886 896 903 908 961 977 985 992 995 1000 1016 1034 1058 1065 1076 1111 1133 1145 1158 1169 1195 1218 1220 1225 1264 1281 1286 1314 1317 1342 1347 1354 1382 1392 1404 1421 1432 1436 1443 1446 1466 1854 2475 2906 2910 2946 2956 2959 2960 2977 2989 2994 3003 3007 3020 3021 3027 3127 3131 3148", "to_the_nearest_spectators_Å": ["H34–O(l) 2.40", "H10–O(l) 2.57", "H28–O(l) 2.60"], "structure_Å": "Ir1 0.00 0.00 4.24; C2 2.65 -0.65 2.31; H3 2.73 0.44 2.23; H4 3.48 -1.01 2.93; H5 3.20 -1.71 1.34; C6 1.33 -1.12 2.78; C7 0.05 -0.82 2.10; H8 -0.13 0.32 2.06; C9 -0.97 -1.49 2.95; H10 -2.05 -1.46 2.77; C11 -0.32 -2.26 3.94; H12 -0.81 -2.92 4.65; C13 1.09 -2.04 3.84; H14 1.85 -2.49 4.47; C15 1.15 1.75 4.64; H16 2.08 1.73 4.05; C17 1.13 0.92 5.82; H18 2.02 0.33 6.01; C19 0.31 1.29 7.05; H20 0.19 2.38 7.10; H21 0.86 1.00 7.95; C22 -1.07 0.60 7.04; H23 -0.99 -0.39 7.52; H24 -1.81 1.17 7.62; C25 -1.58 0.37 5.63; H26 -2.33 -0.43 5.55; C27 -1.59 1.37 4.60; H28 -2.33 1.23 3.80; C29 -1.15 2.81 4.82; H30 -1.77 3.47 4.18; H31 -1.37 3.11 5.86; C32 0.34 3.01 4.48; H33 0.77 3.83 5.08; H34 0.43 3.33 3.43; Ir(s) 2.72 -0.85 0.00; Ir(s) 0.02 -0.85 -0.06; O(l) 1.45 3.04 1.27; O(l) -4.07 -1.64 1.20; O(l) -2.61 0.75 1.26"}}, "notes": ["Ir(MeCp)(cod)* is bound differently on the clean face (C to 1 Ir), so the two faces' values are of unlike states.", "In RPBE the reactant lies above the free molecule at this structure, so barriers and rates from that state mean little there."], "doubts": ["The barrier to getting through the layer from the gas has no estimate here, and may be what limits this step.", "Some of these results are doubtful; see the notes after them."], "notes_on_the_results": {"doubts": ["Ir(MeCp)(cod)* has no bond to the surface, but a Bader charge of +0.51 e in rev-vdW-DF2. The energy of such a transfer of charge depends on the cell's area, and these functionals tend to overstate it."]}, "run_times": ["a search for a fragment's layers with the learned potential PET-MAD (179 atoms): 2,130 s on 16 vCPUs (AMD EPYC).", "anneals by molecular dynamics, and relaxations with a learned potential, and not DFT (162 atoms): 146 s on one shared H100.", "relaxations with a learned potential, and not DFT (162 atoms): 1 s on one shared H100.", "rev-vdW-DF2 relaxation of a slab in our DFT code, 4 runs (162 atoms): 179 to 242 s each on 16 vCPUs (AMD EPYC).", "a run of our DFT code that needed more memory, 3 runs (162 to 196 atoms): 199 to 288 s each on 16 vCPUs (AMD EPYC).", "rev-vdW-DF2 single point on a slab in our DFT code, with a search for lower electronic states, 3 runs (162 to 196 atoms): 723 to 1,331 s each on 32 vCPUs (AMD EPYC, Intel Xeon).", "a search for a fragment's poses with the learned potential PET-MAD (184 atoms): 1,918 s on 16 vCPUs (AMD EPYC).", "a search for a step's saddles with the learned potential PET-MAD, 2 runs (184 to 196 atoms): 2,524 to 3,152 s each on 16 vCPUs (AMD EPYC, Intel Xeon).", "a search for a fragment's poses among spectators with the learned potential PET-MAD (196 atoms): 1,057 s on 16 vCPUs (AMD EPYC).", "rev-vdW-DF2 search for a saddle and its ends in our DFT code, with the learned potential PET-MAD choosing the steps (196 atoms): 15,536 s on 16 vCPUs (Intel Xeon).", "r²SCAN+rVV10 single point on a slab in our DFT code, with a search for lower electronic states, 2 runs (162 to 196 atoms): 806 to 968 s each on 16 vCPUs (AMD EPYC).", "optB88-vdW single point on a slab in our DFT code, with a search for lower electronic states, 2 runs (162 to 196 atoms): 267 to 311 s each on 16 vCPUs (AMD EPYC, Intel Xeon).", "RPBE single point on a slab in our DFT code, with a search for lower electronic states, 2 runs (162 to 196 atoms): 201 to 281 s each on 16 vCPUs (AMD EPYC).", "rev-vdW-DF2 single point on a slab in our DFT code, with a search for lower electronic states (162 atoms): 91 s on 16 vCPUs (AMD EPYC).", "rev-vdW-DF2 force constants of an adsorbate by finite differences in our DFT code, 6 runs (196 atoms): 1,874 to 7,039 s each on 16 vCPUs (AMD EPYC, Intel Xeon)."]}